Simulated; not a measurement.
{"formula": "PdAu4Zn3", "space_group": "I4/mmm", "property": "Mössbauer parameters", "of": {"nucleus": "197Au"}, "method": {"name": "r²SCAN", "program": "dft", "known_error": "Those of linear gold(I) were 11 to 38% too small, and those of square-planar gold(III) up to 1.9 mm/s off, most of all where the measured one is near zero."}, "notes": ["Spin–orbit coupling is left out, which can move the gradients at and beside Au. In our tests it moved some heavy elements' by next to nothing, and Bi's in Bi₂Se₃ by over half."], "values": {"sites": {"Au": {"isomer_shift_mm_per_s": null, "quadrupole_splitting_mm_per_s": -0.87, "Vzz_1e21_V_per_m2": -8.15, "asymmetry": 0.17, "Vzz_axis": "at right angles to c"}}}, "structure": {"cell": {"a": 4.04, "c": 15.435}, "sites": [["Pd", "2a", 0, 0, 0], ["Au", "8g", 0, 0.5, 0.1298], ["Zn", "2b", 0, 0, 0.5], ["Zn", "4e", 0, 0, 0.2467]], "relaxed_in": "r²SCAN", "starting_structure": "a calculated one from the Alexandria database"}, "ground_state": {"method": "r²SCAN", "program": "dft", "energy_above_hull_meV_per_atom": 32, "magnetic_order": "none"}, "notes_on_the_results": {"notes": ["The parameters are for atoms at rest. Velocities are for the γ ray of 77.3 keV. The splitting has the sign of eQVzz, for the ground level's tabulated quadrupole moment Q of +547 mb (Stone, IAEA, INDC(NDS)-0833, 2021).", "At Au the isomer shift comes out as +1.31 mm/s.", "By Löwdin's projections in the DFT code, Au's d orbitals hold 9.77 electrons, and dxy + dx²−y² − (dxz + dyz)/2 − dz² is +0.01, with z along the axis of Vzz. These counts move charge from anions to cations, so they compare only between sites with like neighbours, and to about 0.03 electron. A positive imbalance makes Vzz more positive, but uneven p orbitals, which aren't counted, often outweigh it.", "The isomer shift is against a source in Pt, from the density at the nucleus by a straight line that is fitted to the measured shifts of 12 sites. It misses those by nearly a fifth of their range, so the shift isn't given as a value."]}, "run_times": {"this_property": ["r²SCAN single point with electric field gradients (8 atoms, 3,087 k-points): 80 s on 4 vCPUs (Intel Xeon).", "r²SCAN single point with electric field gradients on a coarser k-mesh as a check (8 atoms, 1,728 k-points): 33 s on 4 vCPUs (Intel Xeon).", "r²SCAN single point (8 atoms, 800 k-points): 24 s on 4 vCPUs (AMD EPYC).", "Together these used 9.1 vCPU-minutes."]}}